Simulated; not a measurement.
{"formula": "HfCrMn", "space_group": "Imma", "property": "magnetic ground state among collinear orders", "method": {"name": "r²SCAN", "program": "dft", "known_error": "On metals of V to Ni other than oxides and halides in our tests, it told rightly whether a magnet has a net moment or is an antiferromagnet in 82 of 96, made strong magnets' net moments 14% too large on average, and gave moments to 13 of 22 that have no magnetic order. Its competing phases and elements may have used any of our builds. Put on one zero, their energies agreed within 0.13 meV per atom in nine of ten, but about one magnetic run in fifty ended in another state."}, "notes": ["The moments are spins alone, and a site's is that within a sphere whose radius is about 0.4 of its atom's shortest bond.", "The values with spin–orbit coupling rest on a further run, with no atom moved and the spins started along c. All the others leave it out.", "The polarisation is averaged over about 0.1 eV.", "Moments that are too large can reverse the polarisation's sign, as they do in iron.", "r²SCAN puts the magnetic metals Cr, Fe and Co too low in energy beside many of their compounds, so one that has been made can seem unstable, most of all where that element is among its competing phases.", "In our tests r²SCAN made most magnetic metals' net moments too large, a few by over half. A weak moment can be several times too large, and even a large one may not be real.", "r²SCAN's large moments on Cr made several metals' volumes over 5% too large in our tests."], "caution": "Some of these results are doubtful; see the notes after them.", "values": {"magnetic_order": "ferrimagnetic", "kind_of_order_is_decided_in_this_method": true, "net_moment_μB_per_formula_unit": 0.05, "magnetisation_T": 0.012, "site_moments_μB": {"Hf": 0.08, "Cr": 2.55, "Mn": -2.87}, "spin_polarisation_at_fermi_level_percent": 6, "with_spin_orbit": {"sizes_of_spin_moments_μB": {"Cr": 2.55, "Mn": 2.87}, "net_spin_moment_μB_per_formula_unit": 0.05}, "without_it_on_the_same_k_points": {"sizes_of_spin_moments_μB": {"Cr": 2.56, "Mn": 2.87}, "net_spin_moment_μB_per_formula_unit": 0.06}, "list_of_orders": [{"order": "the ground state's order (spins opposed in all of the Cr–Mn pairs at 2.54 Å, none of the Mn–Mn pairs at 2.58 Å and none of the Cr–Cr pairs at 2.64 Å)", "energy_meV_per_magnetic_atom": -427}, {"order": "spins opposed in 3/4 of the Cr–Mn pairs at 2.54 Å, half of the Mn–Mn pairs at 2.58 Å and half of the Cr–Cr pairs at 2.64 Å", "energy_meV_per_magnetic_atom": -364}, {"order": "spins opposed in half of the Cr–Mn pairs at 2.54 Å, all of the Mn–Mn pairs at 2.58 Å and all of the Cr–Cr pairs at 2.64 Å", "energy_meV_per_magnetic_atom": -345}, {"order": "parallel spins on Cr and Mn with Hf opposed (1.9 μB on Cr)", "energy_meV_per_magnetic_atom": 0}]}, "structure": {"cell": {"a": 5.276, "b": 5.169, "c": 6.977}, "sites": [["Hf", "4e", 0, 0.25, 0.6254], ["Cr", "4c", 0.25, 0.25, 0.25], ["Mn", "4a", 0, 0, 0]], "relaxed_in": "r²SCAN", "starting_structure": "a calculated one from the Open Quantum Materials Database"}, "ground_state": {"method": "r²SCAN", "program": "dft", "energy_above_hull_meV_per_atom": 38}, "notes_on_the_results": {"notes": ["By their coarse meshes of k-points, the list's energies can be several meV off.", "Spins are opposed in all of the Cr–Mn pairs at 2.54 Å and in none of the Mn–Mn pairs at 2.58 Å.", "This is the lowest state found from 29 collinear starts. The list's distances and energies, per Cr or Mn atom, are from rougher runs with fewer k-points, on one structure close to the final one. With the two compared states relaxed and with the full k-points, this state lies 41 meV per Cr or Mn atom below the state that parallel spins led to. Some spins of a parallel start turned over by themselves, so there is no relaxed parallel state to compare with. The list leaves out further states, from −273 up."]}}